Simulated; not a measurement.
{"formula": "RbSm2Ag3Se5", "space_group": "Cmcm", "property": "effective masses", "method": {"name": "r²SCAN+rVV10 without spin–orbit coupling or phonons, as the bare bands' conductivity masses, averaged over each edge's carriers at 300 K", "program": "Our DFT code and BoltzTraP2 26.3.1", "known_error": "We have no test with 4f electrons in the core, and in our tests against HSE06 with spin–orbit coupling, r²SCAN's mean masses were 8% off for the electrons of 12 semiconductors and 13% off for the holes of nine, which were mostly too light."}, "notes": ["A carrier's mass is the harmonic mean over directions.", "The distance to the next band is the least at one k-point, among the states within 0.1 eV of the edge.", "Real 4f levels, which are left out, can lie within the gap, and then take the place of a band edge.", "The remaining notes are on the crystal's structure and ground state.", "Sm is calculated as trivalent, with its 4f electrons held in the core, so their moment and levels are left out. Its PAW file is pslibrary's, regenerated with an added f projector that was set by agreement with VASP.", "Sm's empty 4f level may really lie below the conduction band, and narrow the gap.", "r²SCAN+rVV10 puts Cu's and Ag's filled d levels too high, so such a compound's gap is typically 0.6 to 1.1 eV too narrow, and can close."], "values": {"electron_mass_mₑ": 0.24, "electron_masses_by_direction_mₑ": {"along b": 0.21, "along c": 0.25, "along a": 0.26}, "electron_density_of_states_mass_mₑ": 0.23, "effective_density_of_conduction_states_at_300_K_per_cm3": 2.7e+18, "conduction_bottom_at": "Γ", "distance_to_the_next_conduction_band_eV": 0.43, "hole_mass_mₑ": 0.53, "hole_masses_by_direction_mₑ": {"along a": 0.24, "along c": 0.95, "along b": 2.3}, "hole_density_of_states_mass_mₑ": 0.72, "effective_density_of_valence_states_at_300_K_per_cm3": 1.5e+19, "valence_top_at": "Γ", "distance_to_the_next_valence_band_eV": 0.06}, "structure": {"cell": {"a": 4.321, "b": 15.173, "c": 17.437}, "sites": [["Rb", "4c", 0, 0.0619, 0.25], ["Ag", "4c", 0, 0.3377, 0.25], ["Ag", "8f", 0, 0.4149, 0.5351], ["Sm", "8f", 0, 0.1911, 0.5957], ["Se", "4c", 0, 0.7395, 0.25], ["Se", "8f", 0, 0.1774, 0.0715], ["Se", "8f", 0, 0.4369, 0.1214]], "relaxed_in": "r²SCAN+rVV10", "starting_structure": "a measured one from the Crystallography Open Database"}, "ground_state": {"method": "r²SCAN+rVV10", "program": "our DFT code", "energy_above_hull_meV_per_atom": 0, "magnetic_order_without_4f_moments": "none"}, "run_times": {"this_property": ["Our DFT code, r²SCAN+rVV10 single point with band energies, 6 runs (22 atoms, 20 k-points): from 16 s (bands at 51 k-points) to 2.1 min (bands at 320 k-points) on 16 vCPUs, summing to 5.1 min.", "BoltzTraP2, band interpolation and Boltzmann transport (22 atoms, 9 bands, 241 irreducible k-points): 14 s on 4 vCPUs (AMD EPYC).", "Together these used 83 vCPU-minutes."]}}